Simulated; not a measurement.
{"formula": "BaSr4Au2O8", "space_group": "I4/mmm", "property": "point defect", "of": {"defect": "F on O's site"}, "method": {"name": "HSE06 supercell at one k-point, with the atoms held where r²SCAN left them after a search in PBEsol, and corrected for its size", "program": "VASP 6.6.1, with our DFT code for the band gap and the permittivities, and pydefect 0.10.1 for the correction"}, "notes": ["Charges from +1 to −1 were calculated, in a supercell of 60 atoms whose images lie 10.7 Å apart. There, at one mean-value k-point, away from Γ, VASP relaxed eleven defect structures with PBEsol, and then, with r²SCAN, the best at each charge that the defect held. A relaxation stops, often at its first step in the second functional, once it is predicted to gain under 4 meV more in the first or 8 meV in the second, and that gain is counted. One that runs out of steps may have up to 50 meV left. The size correction (after Kumagai and Oba) uses a static permittivity of 12.4 to 13.4 by axis.", "The remaining notes are on the crystal's structure and ground state.", "In our tests on compounds of Rh, Ir, Pd, Pt or Au with oxygen or a halogen, the gap in r²SCAN was typically 30 to 50% narrower than HSE06's, which may itself be too wide."], "caution": "Some of these results are doubtful; see the notes after them.", "values": {"host_band_gap_eV": 3.02, "stable_charges": [1, -1], "transition_levels": [{"charges": "+1/-1", "above_valence_band_eV": 1.71, "below_conduction_band_eV": 1.31}]}, "structure": {"cell": {"a": 8.434, "c": 6.584}, "sites": [["Ba", "2a", 0, 0, 0], ["Sr", "8h", 0.2784, 0.2784, 0], ["Au", "4d", 0, 0.5, 0.25], ["O", "16n", 0, 0.2603, 0.2432]], "relaxed_in": "r²SCAN", "starting_structure": "a calculated one, made by putting other elements into a structure from the Materials Project or the Crystallography Open Database and relaxing it with the learned potential PET-OMat"}, "ground_state": {"method": "r²SCAN", "program": "our DFT code", "energy_above_hull_meV_per_atom": 0, "magnetic_order": "none"}, "notes_on_the_results": {"notes": ["VASP then ran HSE06 on three of the defect's structures and on the perfect cell, with the atoms held. Those are the states that were stable in r²SCAN or might become so, and the hybrid hasn't tested any other charge. The valence-band top is the perfect cell's highest level, moved by r²SCAN's step from its k-point to the true top, and the gap of 3.0 eV is HSE06's by our DFT code. These values leave out spin–orbit coupling, which narrows the ground state's gap by 0.04 eV.", "As the Fermi level rises through the gap, the defect's charge goes from +1 to −1. (+1/−1) lies 1.71 eV above the valence-band top and 1.31 eV below the conduction-band bottom. It takes more than one electron at once (negative U), and there the charge 0 lies 0.16 eV higher.", "Counting from the valence-band top, the study from r²SCAN's energies, in the same gap, has (+1/−1) at 1.73 eV.", "At a charge of +1, it has 1 Au at 2.11 Å, 4 Sr at 2.62 to 2.97 Å and 1 Ba at 2.83 Å, where O had 1 Au at 2.02 Å, 4 Sr at 2.54 to 2.85 Å and 1 Ba at 2.72 Å. At a charge of −1, it has 4 Sr at 2.49 to 2.60 Å, 6 O at 2.75 to 2.95 Å and 1 Ba at 3.02 Å, where O had 1 Au at 2.02 Å, 4 Sr at 2.54 to 2.85 Å and 1 Ba at 2.72 Å (of which 2 Sr are now 4.47 Å away and 1 Au is now 3.91 Å away), and lies 2.5 Å off the site.", "At a charge of −1 it has moved so far that it is really an interstitial beside a vacancy. Only the nearest neighbours are listed, so longer bonds may be left out.", "HSE06 often makes so wide a gap too narrow, by a few tenths of an eV or, in the widest, by over 2 eV, so levels may lie further from one edge or both than is given, and one just inside the true gap may be missed."], "on_the_method": {"known_error": "Twenty donors' levels were 0.13 eV from measured ones on average, but the eight deeper than 0.1 eV were 0.3 off and the worst 1.2."}}, "run_times": {"this_property": ["Our DFT code, r²SCAN single point (15 atoms, 45 k-points): 9 s on 4 vCPUs (Intel Xeon).", "Our DFT code, HSE06 single point with band energies (15 atoms, 45 k-points, bands at 1 k-point): 44 s on 16 vCPUs (AMD EPYC).", "Our DFT code, r²SCAN single point with band energies (15 atoms, 5×5×5 k-mesh, bands at 4 k-points): 12 s on 4 vCPUs (Intel Xeon).", "Our DFT code, r²SCAN DFPT Γ-point phonons, permittivity and Born charges with their ground state (15 atoms, 4×4×4 k-mesh, further k-points of its own for the field's response): 43 s on 16 vCPUs (AMD EPYC).", "pydefect, finite-size charge corrections, 12 runs: 2 to 3 s each on 4 vCPUs (AMD EPYC), summing to 34 s.", "Its runs, timed or not, include those on the perfect crystal, and the semilocal search for the defect's structures."]}}